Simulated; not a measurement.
{"formula": "RbCo2SbCl8", "space_group": "R-3", "property": "relaxed structure and formation energy", "method": {"name": "r²SCAN+U+rVV10 (U = 2.3 eV on Co)", "program": "dft", "known_error": "On oxides and halides with a U in our tests, it missed measured formation enthalpies by 0.03 eV per atom and volumes by 2% on average. Its competing phases and elements may have used any of our builds. Put on one zero, their energies agreed within 0.13 meV per atom in nine of ten, but about one magnetic run in fifty ended in another state."}, "notes": ["A learned potential took the relaxation's first steps, and DFT finished it. No distortion of lower symmetry was looked for, except any that an order of spins or orbitals brings, so the crystal may be unstable against one.", "The values with spin–orbit coupling rest on a further run, with no atom moved and the spins started along c. All the others leave it out.", "The hull is built from a list of measured and predicted phases of these elements, in the same method. Most of those were relaxed by a learned potential and then loosely by DFT, which in a few left the potential's cell as it was.", "The energies of the metals with a U, and of O₂, F₂ and Cl₂, each have a shift that is fitted to measured formation enthalpies.", "A label such as Cl1 counts that element's sites, in the structure's order.", "The formation energy is relative to bcc Rb, Co's fitted energy, rhombohedral Sb and Cl₂'s fitted energy.", "Our list of phases has no other structure of this formula, so none was compared.", "In our tests on five chlorides and bromides, the gap in r²SCAN with a U was up to 1.5 eV too narrow.", "r²SCAN+U+rVV10 can choose the wrong magnetic order, or give one to a crystal that really has none."], "caution": "Some of these results are doubtful; see the notes after them.", "values": {"formation_energy_eV_per_atom": -1.185, "energy_above_hull_meV_per_atom": 77, "band_gap_eV": 2.91, "gap_is_direct": false, "least_direct_gap_eV": 2.93, "density_g_per_cm3": 3.2, "volume_Å3_per_atom": 26.35, "magnetic_order": "antiferromagnetic", "kind_of_order_is_decided_in_this_method": true, "net_moment_μB_per_formula_unit": 0.0, "formation_energy_with_spin_orbit_eV_per_atom": -1.181, "band_gap_with_spin_orbit_eV": 2.83, "dimensions_of_bonding": 3, "is_polar": false, "nearest_neighbours_Å": {"Co–Cl": 2.2, "Sb–Cl": 2.66, "Rb–Cl": 3.6}, "neighbours": {"Rb": "12 Cl (6 at 3.60 and 6 at 3.67 Å) [RbCl₁₂ cuboctahedron]", "Co": "4 Cl (1 at 2.20 and 3 at 2.30 Å) [CoCl₄ tetrahedron]", "Sb": "6 Cl at 2.66 Å [SbCl₆ octahedron]", "Cl1": "1 Co at 2.20 Å and 3 Rb at 3.67 Å", "Cl2": "1 Co at 2.30 Å, 1 Sb at 2.66 Å (Co–Cl–Sb 121°) and 1 Rb at 3.60 Å"}, "lowest_mixture_of_other_formulas": [{"formula": "CoCl2", "space_group": "R-3m", "share_of_atoms": 0.5, "formation_energy_eV_per_atom": -1.06, "structure_is_from": "the Materials Project"}, {"formula": "RbSb2Cl7", "space_group": "P-1", "share_of_atoms": 0.278, "formation_energy_eV_per_atom": -1.288, "structure_is_by_analogy": true}, {"formula": "Rb2SbCl5", "space_group": "P2_1/c", "share_of_atoms": 0.222, "formation_energy_eV_per_atom": -1.681, "structure_is_by_analogy": true}], "energy_above_that_mixture_meV_per_atom": 77}, "structure": {"cell": {"a": 6.348, "c": 27.182}, "sites": [["Rb", "3a", 0, 0, 0], ["Co", "6c", 0, 0, 0.2508], ["Sb", "3b", 0, 0, 0.5], ["Cl", "6c", 0, 0, 0.3317], ["Cl", "18f", 0.0172, 0.351, 0.5565]], "relaxed_in": "r²SCAN+U+rVV10 (U = 2.3 eV on Co)", "before_relaxation": {"source": "a calculated one from the Alexandria database", "space_group": "R-3", "cell": {"a": 6.468, "c": 29.567}, "sites": [["Rb", "3a", 0, 0, 0], ["Co", "6c", 0, 0, 0.2451], ["Sb", "3b", 0, 0, 0.5], ["Cl", "6c", 0, 0, 0.319], ["Cl", "18f", 0.0012, 0.3365, 0.5539]]}}, "notes_on_the_results": {"notes": ["Through its 4 Cl, Co shares corners with 3 Sb. Through its 6 Cl, Sb shares corners with 6 Co. That count leaves out Rb.", "Occupations of the d shells' natural orbitals, out of 1 for each spin, with U = 2.3 eV on Co: Co, majority 1.00 × 2, 0.99 × 3 and minority 0.99 × 2, 0.14, 0.10 × 2.", "The electrons with a U may settle in several states, and this is the lowest that a search found in this cell.", "The band gap is indirect, from the zone-boundary point k = (0, 0.5, 1) to a point near k = (0.64, −0.31, 0.43). The least direct gap lies at the zone-boundary point k = (0, 0.5, 1). Here k is in the reciprocal axes of the conventional cell."]}, "run_times": {"relaxation_and_ground_state": ["The learned potential PET-OMat, first guess at the structure, which DFT may not use (12 atoms): 11 s on 4 vCPUs (AMD EPYC).", "r²SCAN+U+rVV10 single point, 8 runs (12 atoms, spin-polarised): from 15 s to 23 s (both of those: 25 k-points, light settings) on 4 vCPUs (Intel Xeon), summing to 2.6 min.", "r²SCAN+U+rVV10 single point, 14 runs (spin-polarised): from 9 s (24 atoms, 16 k-points, light settings) to 30 s (24 atoms, 32 k-points, light settings) on 16 vCPUs (Intel Xeon), summing to 3.8 min.", "r²SCAN+U+rVV10 search for the lowest filling of the orbitals, 2 runs (12 atoms, 16 k-points, spin-polarised, light settings): 37 s to 2.3 min each on 4 vCPUs (Intel Xeon).", "r²SCAN+U+rVV10 relaxation, 2 runs (12 atoms, 32 k-points, spin-polarised): 9 s (2 steps) and 23 s (8 steps) on 16 vCPUs (Intel Xeon).", "r²SCAN+U+rVV10 single point (12 atoms, 25 k-points, light settings): 26 s on 4 vCPUs (Intel Xeon).", "r²SCAN+U+rVV10 single point with band energies, 2 runs (12 atoms, 196 k-points, spin-polarised): 33 s (bands at 60 k-points) and 40 s (bands at 52 k-points) on 16 vCPUs (Intel Xeon).", "r²SCAN+U+rVV10 single point with band energies (12 atoms, 25 k-points, bands at 10 k-points, spin-polarised): 25 s on 4 vCPUs (Intel Xeon).", "r²SCAN+U+rVV10+SOC single point with band energies (12 atoms, 25 k-points, bands at 10 k-points): 29 s on 16 vCPUs (Intel Xeon).", "Together these used 2.0 vCPU-hours."]}}